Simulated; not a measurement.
{"formula": "YF3", "space_group": "P-3c1", "property": "point defect", "of": {"defect": "F vacancy", "site": ["F", "12g", 0.0675, 0.3742, 0.9211]}, "method": {"name": "HSE06 supercell at one k-point, with the atoms held where r²SCAN left them after a search in PBEsol, and corrected for its size", "program": "VASP 6.6.1, with our DFT code for the band gap and the permittivities, and pydefect 0.10.1 for the correction", "known_error": "Seven anion vacancies' levels were 0.5 eV from measured ones on average."}, "notes": ["The remaining notes are on the crystal's structure and ground state.", "A real form can lie above another if it is made at high pressure or temperature. DFT can also misrank two forms, as r²SCAN puts rutile above anatase, and hcp Co above bcc.", "The gap of a halide in r²SCAN is typically 25 to 35% too narrow, by our tests."], "caution": "Some of these results are doubtful; see the notes after them.", "structure": {"cell": {"a": 6.765, "c": 6.95}, "sites": [["Y", "6f", 0.3458, 0, 0.25], ["F", "2a", 0, 0, 0.25], ["F", "4d", "1/3", "2/3", 0.1822], ["F", "12g", 0.0675, 0.3742, 0.9211]], "relaxed_in": "r²SCAN", "starting_structure": "a calculated one from the Materials Project"}, "values": {"host_band_gap_eV": 10.02, "stable_charges": [1, 0, -1], "further_charges_may_be_stable": true, "transition_levels": [{"charges": "+1/0", "above_valence_band_eV": 7.97, "below_conduction_band_eV": 2.05}, {"charges": "0/-1", "above_valence_band_eV": 7.98, "below_conduction_band_eV": 2.04}]}, "ground_state": {"method": "r²SCAN", "program": "our DFT code", "energy_above_hull_meV_per_atom": 27, "magnetic_order": "none"}, "notes_on_the_results": {"notes": ["Charges from +1 to −3 were calculated, in a supercell of 72 atoms whose images lie 9.7 Å apart. There, at one mean-value k-point, away from Γ, VASP relaxed 13 defect structures with PBEsol, and then, with r²SCAN, the best at each charge that the defect held. A relaxation stops, often at its first step in the second functional, once it is predicted to gain under 4 meV more in the first or 8 meV in the second, and that gain is counted. One that runs out of steps may have up to 50 meV left. The size correction (after Kumagai and Oba) uses a static permittivity of 12.5 to 14.4 by axis. Of three sites it is on the one that is lowest at a charge of +1, by 0.16 and 0.21 eV in PBEsol. Its other charges were started only there, and on another site its levels may differ.", "VASP then ran HSE06 on five of the defect's structures and on the perfect cell, with the atoms held. Those are the states that were stable in r²SCAN or might become so, and the hybrid hasn't tested any other charge. The valence-band top is the perfect cell's highest level, moved by r²SCAN's step from its k-point to the true top, and the gap of 10.0 eV is HSE06's by our DFT code.", "The study in r²SCAN has these doubts. A charge more negative than −1 would be unusual for this defect, and isn't counted. A separate search, for the crystal's doping limits, found this defect lower, with a formation energy at the valence-band top of 8.62 eV at a charge of −1, though perhaps on another site. So a stable charge or a level may be missing or wrong here. Whether a charge more negative than −1 is stable isn't known, since that turns on an energy that this method can't give. The hybrid ran only on its structures, so a level beside a charge of −2 isn't settled here either.", "As the Fermi level rises through the gap, the defect's charge seems to go from +1 to 0, then −1, then −2, then −3. (+1/0) lies 7.97 eV above the valence-band top and 2.05 eV below the conduction-band bottom. (0/−1) lies 7.98 eV above the valence-band top and 2.04 eV below the conduction-band bottom. (−1/−2) isn't settled, and came out 9.24 eV above the valence-band top and 0.78 eV below the conduction-band bottom. (−2/−3) isn't settled, and came out 9.48 eV above the valence-band top and 0.54 eV below the conduction-band bottom.", "Counting from the valence-band top, the study from r²SCAN's energies, in the same gap, has (+1/0) at 7.80 eV; (0/−1) at 7.96 eV; (−1/−2) at 9.13 eV; (−2/−3) at 9.41 eV. Not all of that study's levels are settled.", "At a charge of +1, its 3 nearest Y (at first 2.31 to 2.47 Å away) move about 0.1 Å outwards, and its 8 nearest F (at first 2.51 to 2.68 Å away) move by up to 0.1 Å outwards and 0.6 Å inwards. At a charge of 0, with one unpaired electron and 77% of the atoms' spin on three Y, its 3 nearest Y (at first 2.31 to 2.47 Å away) move by under 0.05 Å on average, and its 8 nearest F (at first 2.51 to 2.68 Å away) move about 0.05 Å inwards. At a charge of −1, its 3 nearest Y (at first 2.31 to 2.47 Å away) move about 0.15 Å inwards, and its 8 nearest F (at first 2.51 to 2.68 Å away) move about 0.05 Å outwards. At a charge of −2, with one unpaired electron and 78% of the atoms' spin on three Y, its 3 nearest Y (at first 2.31 to 2.47 Å away) move by 0.1 to 0.6 Å inwards, and its 8 nearest F (at first 2.51 to 2.68 Å away) move by up to 0.5 Å outwards and 0.1 Å inwards. At a charge of −3, its 3 nearest Y (at first 2.31 to 2.47 Å away) move by 0.1 to 0.6 Å inwards, and its 8 nearest F (at first 2.51 to 2.68 Å away) move by up to 0.6 Å outwards and 0.1 Å inwards.", "At a charge of −2 or −3 the defect has more electrons than its kind usually holds. The extra electrons may be trapped on the host's atoms beside it, and no run shows whether they would be lower if trapped far away.", "The charge 0 is stable by only 0.01 eV, which is within this method's error, so it may not be stable at all. HSE06 often makes so wide a gap too narrow, by a few tenths of an eV or, in the widest, by over 2 eV, so levels may lie further from one edge or both than is given, and one just inside the true gap may be missed.", "The remaining notes are on the crystal's structure and ground state.", "The crystal lies 27 meV per atom above another structure of this formula, a measured one (COD 4124705) in space group Pnma."]}, "run_times": {"this_property": ["Our DFT code, r²SCAN single point (24 atoms, 48 k-points): 8 s on 4 vCPUs (Intel Xeon 6975P-C).", "Our DFT code, HSE06 single point (24 atoms, 18 k-points): 24 s on 16 vCPUs (AMD EPYC).", "Our DFT code, r²SCAN single point with band energies (24 atoms, 5×5×5 k-mesh, bands at 4 k-points): 8 s on 4 vCPUs (AMD EPYC 9R45).", "Our DFT code, r²SCAN DFPT Γ-point phonons, permittivity and Born charges with their ground state (24 atoms, 48 k-points, further k-points of its own for the field's response): 49 s on 16 vCPUs (AMD EPYC).", "pydefect, finite-size charge corrections, 18 runs: 2 to 4 s each on 4 vCPUs (AMD EPYC), summing to 50 s.", "Its runs, timed or not, include those on the perfect crystal, and the semilocal search for the defect's structures."]}}